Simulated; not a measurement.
{"formula": "NaAc(TeO3)2", "space_group": "C2/c", "property": "electric field gradients and quadrupole couplings", "method": {"name": "r²SCAN", "program": "dft", "known_error": "In our tests on 74 crystals, 83 quadrupole couplings of various elements lay typically 10% from the measured ones, and within 25% four times in five, though small ones can be far off."}, "notes": ["The gradients are for atoms at rest. Vzz is the tensor's principal value of largest size. A coupling is the size of eQVzz/h, for the isotope's tabulated quadrupole moment Q (Stone, IAEA, INDC(NDS)-0833, 2021). A site's number counts its element's sites in the structure's order.", "Spin–orbit coupling is left out, which can move the gradients at and beside Te. In our tests it moved some heavy elements' by next to nothing, and Bi's in Bi₂Se₃ by over half.", "We haven't compared a gradient at Ac with measurement, so the known error doesn't cover it.", "The remaining notes are on the crystal's structure and ground state.", "The gap in r²SCAN is typically 20 to 30% too narrow, by our tests."], "values": {"sites": {"Na": {"Vzz_1e21_V_per_m2": -1.68, "asymmetry": 0.02, "Vzz_axis": "at 68° to its shortest bond (to O)", "isotope": "23Na", "quadrupole_coupling_size_MHz": 4.22, "highest_NQR_line_MHz": 2.11}, "Ac": {"Vzz_1e21_V_per_m2": 13.4, "asymmetry": 0.39}, "Te": {"Vzz_1e21_V_per_m2": -45.8, "asymmetry": 0.32}, "O1": {"Vzz_1e21_V_per_m2": 8.54, "asymmetry": 0.12, "isotope": "17O", "quadrupole_coupling_size_MHz": 5.29, "highest_NQR_line_MHz": 1.58}, "O2": {"Vzz_1e21_V_per_m2": 10.4, "asymmetry": 0.24, "isotope": "17O", "quadrupole_coupling_size_MHz": 6.43, "highest_NQR_line_MHz": 1.91}, "O3": {"Vzz_1e21_V_per_m2": 10.3, "asymmetry": 0.11, "isotope": "17O", "quadrupole_coupling_size_MHz": 6.39, "highest_NQR_line_MHz": 1.91}}}, "structure": {"cell": {"a": 9.53, "b": 12.214, "c": 7.415, "beta": 124.74}, "sites": [["Na", "4e", 0, 0.2092, 0.25], ["Ac", "4e", 0, 0.8954, 0.25], ["Te", "8f", 0.1409, 0.3915, 0.6689], ["O", "8f", 0.1235, 0.0696, 0.1806], ["O", "8f", 0.1455, 0.2416, 0.6244], ["O", "8f", 0.1647, 0.3829, 0.9382]], "relaxed_in": "r²SCAN", "starting_structure": "a calculated one from the Alexandria database"}, "ground_state": {"method": "r²SCAN", "program": "dft", "energy_above_hull_meV_per_atom": 42, "magnetic_order": "none"}, "run_times": {"this_property": ["r²SCAN single point with electric field gradients (20 atoms, 105 k-points): 21 s on 16 vCPUs (Intel Xeon)."]}}